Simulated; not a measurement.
{"formula": "Ag3PO4", "space_group": "C2/c", "property": "lattice thermal conductivity", "of": {"temperature_K": 600}, "method": {"name": "the phonons' Boltzmann equation with three-phonon, four-phonon and isotope scattering, and wave-like tunnelling between branches, on forces from r²SCAN", "program": "The DFT code, phono3py 4.13 and FourPhonon 1.3, with our own scripts for the force constants", "known_error": "In our tests near 300 K, some in PBEsol, crystals that were too anharmonic for this method or had imaginary modes came out at 0.3 to 4 times the measured value."}, "notes": ["The crystal is taken as perfectly ordered, and any mixing of its elements on one kind of site, as in a solid solution, would usually lower the conductivity, and greatly if their masses differ widely.", "An element's sites are numbered in the order in which the structure lists them.", "Wavevectors q are in the reciprocal axes of the conventional cell.", "The remaining notes are on the crystal's structure and ground state.", "r²SCAN puts Cu's and Ag's filled d levels too high, so such a compound's gap is typically 0.8 to 1.5 eV too narrow, and can close."], "caution": "Some of these results are doubtful; see the notes after them.", "structure": {"cell": {"a": 9.996, "b": 4.942, "c": 9.988, "beta": 116.16}, "sites": [["Ag", "4a", 0, 0, 0], ["Ag", "8f", 0.2369, 0.447, 0.0955], ["P", "4e", 0, 0.5084, 0.25], ["O", "8f", 0.084, 0.3278, 0.389], ["O", "8f", 0.1124, 0.312, 0.7224]], "relaxed_in": "r²SCAN", "starting_structure": "a guess, made by putting other elements into another crystal's structure, and relaxing or resizing it with learned potentials"}, "values": {"conductivity_W_per_m_K": null}, "ground_state": {"method": "r²SCAN", "program": "dft", "energy_above_hull_meV_per_atom": 0, "magnetic_order": "none"}, "notes_on_the_results": {"notes": ["The conductivity isn't settled, since at 600 K the calculated widths of its phonons are on average 18.8% of their frequencies, counting none as over 100%, and we trust this perturbation theory only up to 8%. Without four-phonon scattering, whose calculated rates are unsure once they are so high, the mean width would be 10.8%. The fitted force constants give no imaginary phonon.", "The solution itself came to 0.77 W/(m K), as a mean over directions. That and the figures below may be far off, and count as no values. In our tests, crystals that were too anharmonic mostly came out at 0.4 to 0.9 times their measured conductivities, but CuI at 4 times. The force constants were fitted to the forces in 86 randomly displaced supercells, with Born charges found by perturbation theory with r²SCAN.", "By direction, the solution came to 0.64 W/(m K) along a, 0.71 along b and 0.89 along c, and its principal values are 0.64, 0.71 and 0.97. The lowest lies 4° from a.", "The heat capacity is 2.73 MJ/(m³ K). In displacements as large as classical thermal motion's, the cubic forces are 24% of the harmonic ones. The strongest bonds set that figure, which says little of a loosely held atom. Over all the modes, most of which carry little heat, the phonons' widths are on average 18.8% of their frequencies, and would be 10.8% without four-phonon scattering. Four-phonon collisions make 37% of the scattering of those that carry the heat.", "Half of the heat is carried by phonons below 49 cm⁻¹, and nine tenths below 290, in a spectrum that reaches 1023 and whose widest gap runs from 578 to 908. Half is carried by free paths of over 0.55 nm, in modes that hold 3.6% of the heat capacity. Half is carried by phonons that are faster than 1.5 km/s, and half by those that live longer than 0.52 ps. These medians follow whichever modes still carry the heat, so more scattering can raise them.", "By frequency, in steps of 100 cm⁻¹ from zero, the shares of the heat are 64, 17, 10, 0, 2 and 4%, with 3% above 600. By branch, counted from the lowest at each wavevector, the first 6 carry 17, 19, 11, 3, 1 and 1%, and the other 42 together 47%.", "These are the 8 modes with the largest shares of the heat on this mesh of 450 wavevectors, each with its number of equivalent wavevectors, its frequency, speed and lifetime, and their joint share: branch 3 at q = (0, 0, 1/5), ×2, 33 cm⁻¹, 4.2 km/s, 2.5 ps, 2.9%; branch 3 at q = (1/5, 0, 0), ×2, 28 cm⁻¹, 3.5 km/s, 2.9 ps, 2.5%; branch 3 at q = (1/5, 0, −1/5), ×2, 31 cm⁻¹, 3.8 km/s, 1.9 ps, 1.9%; branch 1 at q = (1/5, 0, 0), ×2, 11 cm⁻¹, 1.8 km/s, 7.3 ps, 1.6%; branch 2 at q = (0, 0, 1/5), ×2, 14 cm⁻¹, 1.8 km/s, 7.0 ps, 1.5%; branch 2 at q = (1/5, 1/9, 0), ×4, 16 cm⁻¹, 1.5 km/s, 5.6 ps, 1.5%; branch 1 at q = (1/5, 1/9, −1/5), ×4, 15 cm⁻¹, 1.6 km/s, 3.8 ps, 1.2%; branch 2 at q = (0, 1/9, 1/5), ×4, 19 cm⁻¹, 1.8 km/s, 3.3 ps, 1.2%. The modes nearest Γ also stand for the longer waves that the mesh misses, so their shares, and those of the lowest frequencies, depend on the mesh. The four-phonon rates are sampled at random, so the lifetime and share of a mode that is scattered mostly that way can be far off.", "It would be 22% higher without four-phonon scattering, the same with one isotope of each element, and the same by relaxation times. Tunnelling between modes gives 72% of it, or 0.56 W/(m K), which is left out of the shares of the heat above. Our own correction for the longest sound waves, which phono3py's mesh samples poorly, gives 3% of the conductivity. In grains of 100 nm, whose walls scatter every phonon, it is 0.77 W/(m K), or 100% as much. Of the heat in those grains, tunnelling aside, half is carried below 54 cm⁻¹ and nine tenths below 294, and the lowest three branches carry 46%. With the bulk crystal's tunnelling, the conductivity within such a grain is 0.63 W/(m K) along a, 0.71 along b and 0.88 along c. Tunnelling isn't calculated again for the mean values without four-phonon scattering, with one isotope of each element and in grains, but is held at 0.56 W/(m K).", "By the fitted force constants, the lowest optical mode at Γ is 40 cm⁻¹, moving the atoms mostly along a, with 97% of its kinetic energy on Ag (77% on Ag1 and 20% on Ag2); and the lowest mode of the waves that double the cell, at q = (0, 0, 1/2), is 27 cm⁻¹, with 74% of its kinetic energy on Ag (48% on Ag2 and 25% on Ag1) and 18% on O. Under 40 cm⁻¹ the fit can be off by tens of cm⁻¹, and can hide a weak instability.", "At 600 K its phonons are strongly damped. Heat then also shifts their frequencies, which is left out, and can change the value by a third or more.", "A separate calculation of its harmonic spectrum, by frozen waves, found no imaginary mode at its own wavevectors."]}, "run_times": {"this_property": ["Drawing of randomly displaced supercells: 3 s on 4 vCPUs (AMD EPYC).", "r²SCAN single point, 80 runs: from 10 s (64 atoms, 6 k-points) to 36 s (80 atoms, 12 k-points) on 16 vCPUs (AMD EPYC), summing to 28 min.", "r²SCAN single point, 10 runs (48 atoms, 2×2×2 k-mesh): 26 to 32 s each on 4 vCPUs (AMD EPYC), summing to 5.0 min.", "r²SCAN DFPT permittivity and Born charges with their ground state (16 atoms, 120 k-points, further k-points of its own for the field's response): 65 s on 16 vCPUs (AMD EPYC).", "phono3py and FourPhonon, phonon Boltzmann transport with three-phonon scattering and randomly sampled four-phonon processes, after a fit of force constants to given forces (16 atoms, 450 three-phonon q-points): 5.1 min on 16 vCPUs (AMD EPYC).", "Together these used 9.4 vCPU-hours."]}}